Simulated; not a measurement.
{"material": "amorphous SiO₂/largely crystalline HfO₂ with an oxide layer of 75% B and 25% Li", "family": "dipole layers between amorphous silica and largely crystalline hafnia", "design": {"dopant": "Li", "codopant": "B", "share": 75}, "added_cations_1e14_per_cm2": {"B": 5.44, "Li": 1.81}, "method": "Learned potentials made this structure. NEP89 quenched the two films, and PET-MAD relaxed them, and then, with every mass set to 25 u, melted the middle of the stack at 5000 K, held it at 3200 K for 4.5 ps, cooled it to 1400 K in 9 ps and then to 100 K, and relaxed it. r²SCAN at 500 eV (PAW, Γ point, dipole correction) then relaxed it for up to 12 steps, towards 0.12 eV/Å. Atoms tagged 0 stayed where the potentials put them, and those tagged 2 moved as one body. The undoped stacks' and crystalline oxides' values were calculated beforehand in the DFT code, with the same PAW files. A threshold shift is the vacuum step of a blank, which is the same stack with a layer of HfO₂, less this stack's.", "check_against_measurements": "This method missed its check: for six elements, differences between mean shifts were 0.32 V off, where 0.25 was allowed and predicting no change gives 0.44. That supports a large change's direction, and not its size. The other quantities are unchecked. No measured shift was compared for B. No measured shift was compared for Li.", "limits": "There is no silicon channel, gate metal or fixed charge, and the layer was put at the interface by hand. The potentials have no explicit long-range electrostatics. PET-MAD's energies favour large dipoles more than r²SCAN's do, so it probably exaggerates differences between layers. The slab's free faces can set its gap. The melt's height is fixed by an assumed volume for each oxide, which the added thickness mostly repeats.", "note": "This is one small glass. Its step scatters from glass to glass by 0.6 to 1.2 V, depending on the layer, so only the mean of many is a prediction. A state's shares are as the DFT code divides it among the atoms, and another division would give other shares.", "zero_of_the_shifts": "The blank only adds HfO₂ to HfO₂, which should shift nothing, yet its vacuum step lies 0.26 ± 0.05 V from that of the stack with no layer, for an unknown cause. So the zero of these shifts is unsure by about that much, and those from the blank were mostly more negative than the measured ones.", "threshold_shift_of_all_cells_V": {"mean": -0.619, "standard_error": 0.096, "cells": 128, "mean_from_the_stack_with_no_layer": -0.355}, "r2SCAN": {"vacuum_step_hafnia_less_silica_eV": 0.053, "slab_gap_eV": 4.161, "highest_filled_state_shares": {"Si": 0.0, "O": 0.95, "Hf": 0.05, "B": 0.0, "Li": 0.0}, "lowest_empty_state_shares": {"Si": 0.18, "O": 0.68, "Hf": 0.08, "B": 0.02, "Li": 0.04}, "threshold_shift_V": -2.358, "largest_force_left_eV_per_angstrom": 0.11, "dopants": {"B": {"effective_coordination_number": 2.79, "oxygen_bond_angstrom": 1.354, "share_of_its_oxygens_on_Si": 0.24, "share_of_its_oxygens_on_Hf": 0.71}, "Li": {"effective_coordination_number": 2.61, "oxygen_bond_angstrom": 1.911, "share_of_its_oxygens_on_Si": 0.33, "share_of_its_oxygens_on_Hf": 0.5}}, "Si_O_Si_bridges": 42, "oxygens_on_one_Si": 12, "O_O_bonds": 0}, "structure_from_the_learned_potentials": {"cell_angstrom": [10.5, 10.5, 29.0], "elements": "Si O Si Si Si O O Si O O Si O O O O O Si O Si O O O O Si O Si Si O O O O Si O O O Si Si Si O O O Si Si Si Si O Si O O O O O O Si O O Si O O O O O O O O O Si O O Si O O Hf Hf O O O O Hf O Hf O O O O O O O Hf O O O O Hf Hf O O O Hf Hf O O Hf Hf O O O Hf O O O O O O O Hf Hf O Hf O O O O O O O O Hf O Hf O Hf Hf O O Hf O Hf O Hf O Hf Hf O B Li O B B B O O Li O O O O B B O O O", "tags": "000101000001100001110101011000110100001110110110101011000011010011101011212221211122111211212222122122212211221122212211112211121211211221221111111111111111111111", "positions_angstrom": [[4.517, 4.554, 6.488], [3.075, 4.313, 7.181], [4.161, 9.939, 6.505], [7.69, 9.727, 13.13], [8.043, 7.101, 6.57], [4.255, 0.137, 10.484], [4.951, 3.144, 5.831], [3.866, 0.668, 8.986], [1.1, 3.578, 8.848], [8.564, 9.489, 8.936], [5.426, 1.963, 6.848], [5.37, 0.642, 15.666], [1.152, 1.447, 11.981], [9.339, 2.092, 8.576], [1.422, 2.11, 6.74], [8.844, 5.83, 5.974], [1.598, 0.598, 7.321], [5.914, 1.842, 13.474], [1.078, 10.318, 11.822], [9.401, 7.672, 17.679], [9.036, 8.365, 6.632], [3.932, 5.486, 11.622], [6.899, 2.22, 7.414], [6.46, 3.316, 13.892], [2.257, 0.732, 8.799], [4.973, 6.718, 11.235], [8.852, 9.311, 10.51], [7.51, 6.721, 8.068], [4.508, 1.939, 8.202], [8.569, 0.456, 6.679], [7.724, 3.439, 12.83], [7.895, 6.976, 12.061], [5.689, 4.797, 7.594], [0.895, 9.764, 13.339], [2.621, 10.382, 6.285], [6.006, 6.187, 8.367], [9.541, 4.578, 6.689], [8.461, 1.982, 7.195], [4.357, 8.22, 11.063], [5.631, 6.119, 9.893], [7.898, 10.131, 11.563], [9.264, 9.726, 7.469], [3.664, 4.678, 13.082], [1.152, 2.589, 13.206], [1.624, 3.633, 7.295], [2.366, 9.485, 11.278], [5.243, 0.507, 14.071], [5.227, 0.574, 6.033], [3.294, 5.712, 16.205], [0.638, 4.596, 6.43], [8.765, 5.652, 12.249], [5.017, 7.252, 7.646], [9.331, 0.025, 17.598], [4.143, 1.093, 16.644], [9.304, 4.631, 8.323], [4.519, 5.859, 5.497], [5.155, 7.275, 6.019], [0.322, 10.137, 7.514], [6.289, 6.78, 12.194], [5.912, 8.504, 18.139], [6.736, 7.377, 5.636], [8.766, 10.258, 14.209], [4.384, 8.617, 5.598], [4.37, 9.854, 8.144], [10.423, 3.674, 13.045], [9.502, 3.579, 10.717], [9.086, 4.056, 12.224], [8.979, 3.137, 6.173], [6.97, 3.625, 15.39], [10.008, 3.449, 9.208], [3.742, 0.114, 13.639], [10.359, 9.784, 10.884], [3.718, 2.876, 21.983], [2.014, 5.963, 19.41], [8.961, 1.466, 21.498], [3.72, 1.504, 23.458], [1.971, 3.994, 21.681], [2.286, 9.839, 18.864], [0.219, 2.88, 21.979], [7.395, 2.519, 19.867], [5.57, 1.64, 19.403], [0.853, 1.878, 14.623], [5.467, 1.466, 21.497], [3.716, 6.764, 23.428], [0.385, 7.284, 13.072], [0.013, 7.986, 19.876], [1.11, 5.897, 11.113], [1.973, 9.251, 21.669], [5.67, 6.661, 19.069], [1.081, 1.66, 17.531], [7.219, 4.325, 23.502], [0.103, 5.341, 19.531], [3.715, 4.322, 23.503], [0.222, 8.134, 21.949], [5.467, 5.472, 23.067], [8.967, 3.991, 21.687], [6.16, 9.773, 13.532], [3.724, 9.56, 23.487], [8.972, 0.21, 23.075], [2.397, 9.661, 14.797], [5.466, 3.992, 21.691], [0.221, 4.325, 23.496], [7.221, 8.131, 21.954], [3.939, 4.327, 17.465], [0.218, 6.764, 23.421], [5.464, 6.719, 21.475], [0.18, 2.579, 19.846], [9.049, 6.488, 19.39], [5.476, 9.249, 21.672], [1.971, 6.724, 21.471], [2.886, 0.146, 16.322], [4.029, 5.48, 19.285], [7.216, 1.506, 23.459], [0.223, 9.562, 23.487], [0.221, 1.505, 23.448], [8.99, 1.338, 19.283], [3.723, 8.132, 21.951], [7.216, 6.765, 23.43], [7.249, 4.179, 17.344], [3.741, 8.073, 19.784], [2.071, 4.35, 18.241], [5.686, 3.141, 18.062], [8.963, 6.721, 21.472], [7.225, 9.561, 23.493], [5.752, 5.583, 17.29], [0.486, 9.531, 15.896], [3.638, 2.386, 19.868], [1.97, 5.472, 23.06], [8.957, 2.588, 17.449], [7.216, 2.878, 21.984], [0.116, 0.111, 19.714], [9.98, 8.577, 14.412], [8.968, 5.472, 23.062], [2.567, 3.458, 12.907], [7.362, 8.088, 19.826], [5.474, 0.21, 23.076], [1.974, 1.468, 21.496], [10.187, 1.334, 16.306], [8.971, 9.249, 21.67], [1.974, 0.21, 23.073], [2.018, 7.652, 18.21], [1.832, 1.384, 19.389], [0.291, 9.19, 18.289], [7.302, 5.442, 19.285], [3.689, 9.447, 10.968], [2.315, 4.744, 10.486], [8.178, 8.106, 13.24], [9.255, 6.688, 16.708], [3.057, 6.467, 15.145], [6.765, 9.116, 18.987], [7.04, 10.463, 19.225], [2.845, 7.82, 15.148], [0.25, 3.815, 18.36], [8.905, 5.473, 17.22], [2.981, 5.87, 13.894], [9.47, 6.973, 15.422], [8.492, 7.734, 10.758], [2.8, 8.574, 18.943], [0.763, 6.576, 12.095], [4.538, 0.622, 18.118], [5.146, 4.255, 13.556], [3.719, 2.629, 16.41]]}, "structure_after_r2SCAN": {"cell_angstrom": [10.5, 10.5, 29.0], "elements": "Si O Si Si Si O O Si O O Si O O O O O Si O Si O O O O Si O Si Si O O O O Si O O O Si Si Si O O O Si Si Si Si O Si O O O O O O Si O O Si O O O O O O O O O Si O O Si O O Hf Hf O O O O Hf O Hf O O O O O O O Hf O O O O Hf Hf O O O Hf Hf O O Hf Hf O O O Hf O O O O O O O Hf Hf O Hf O O O O O O O O Hf O Hf O Hf Hf O O Hf O Hf O Hf O Hf Hf O B Li O B B B O O Li O O O O B B O O O", "tags": "000101000001100001110101011000110100001110110110101011000011010011101011212221211122111211212222122122212211221122212211112211121211211221221111111111111111111111", "positions_angstrom": [[4.517, 4.554, 6.488], [3.075, 4.313, 7.181], [4.161, 9.939, 6.505], [7.889, 9.763, 13.114], [8.043, 7.101, 6.57], [4.353, 0.196, 10.465], [4.951, 3.144, 5.831], [3.866, 0.668, 8.986], [1.1, 3.578, 8.848], [8.564, 9.489, 8.936], [5.426, 1.963, 6.848], [5.698, 0.654, 15.646], [1.382, 1.486, 11.955], [9.339, 2.092, 8.576], [1.422, 2.11, 6.74], [8.844, 5.83, 5.974], [1.598, 0.598, 7.321], [6.127, 1.937, 13.498], [1.264, 10.356, 11.811], [9.866, 7.726, 17.799], [9.036, 8.365, 6.632], [4.134, 5.638, 11.845], [6.899, 2.22, 7.414], [6.687, 3.379, 14.012], [2.257, 0.732, 8.799], [5.162, 6.794, 11.286], [9.025, 9.357, 10.491], [7.51, 6.721, 8.068], [4.508, 1.939, 8.202], [8.569, 0.456, 6.679], [7.923, 3.541, 12.925], [8.166, 7.024, 12.059], [5.689, 4.797, 7.594], [1.136, 9.833, 13.338], [2.621, 10.382, 6.285], [6.006, 6.187, 8.367], [9.541, 4.578, 6.689], [8.461, 1.982, 7.195], [4.578, 8.309, 11.112], [5.607, 6.119, 9.888], [8.07, 10.155, 11.541], [9.264, 9.726, 7.469], [3.875, 4.728, 13.234], [1.402, 2.619, 13.188], [1.624, 3.633, 7.295], [2.52, 9.482, 11.252], [5.477, 0.575, 14.058], [5.227, 0.574, 6.033], [3.874, 5.94, 16.33], [0.638, 4.596, 6.43], [9.024, 5.697, 12.264], [5.017, 7.252, 7.646], [9.802, 0.102, 17.718], [4.534, 1.134, 16.685], [9.304, 4.631, 8.323], [4.519, 5.859, 5.497], [5.155, 7.275, 6.019], [0.322, 10.137, 7.514], [6.56, 6.828, 12.104], [6.346, 8.524, 18.29], [6.736, 7.377, 5.636], [8.965, 10.331, 14.168], [4.384, 8.617, 5.598], [4.37, 9.854, 8.144], [10.647, 3.667, 13.003], [9.55, 3.581, 10.728], [9.276, 4.089, 12.261], [8.979, 3.137, 6.173], [7.248, 3.645, 15.495], [10.008, 3.449, 9.208], [3.96, 0.225, 13.633], [10.529, 9.881, 10.84], [4.191, 2.865, 22.09], [2.464, 6.07, 19.479], [9.434, 1.454, 21.605], [4.193, 1.493, 23.565], [2.444, 3.983, 21.788], [2.769, 9.903, 18.958], [0.692, 2.869, 22.086], [7.846, 2.524, 19.956], [6.015, 1.655, 19.483], [1.193, 1.944, 14.633], [5.94, 1.455, 21.604], [4.189, 6.753, 23.536], [0.575, 7.354, 13.144], [0.548, 7.965, 19.969], [1.314, 5.954, 11.199], [2.446, 9.24, 21.776], [6.136, 6.668, 19.194], [1.551, 1.734, 17.637], [7.692, 4.314, 23.609], [0.572, 5.36, 19.604], [4.188, 4.311, 23.611], [0.695, 8.123, 22.057], [5.94, 5.461, 23.174], [9.44, 3.98, 21.794], [6.353, 9.832, 13.477], [4.197, 9.549, 23.595], [9.444, 0.199, 23.182], [2.672, 9.738, 14.833], [5.939, 3.981, 21.798], [0.694, 4.313, 23.603], [7.694, 8.12, 22.061], [4.396, 4.417, 17.529], [0.691, 6.753, 23.528], [5.937, 6.708, 21.582], [0.648, 2.593, 19.945], [9.518, 6.495, 19.496], [5.949, 9.238, 21.779], [2.444, 6.713, 21.578], [3.269, 0.184, 16.354], [4.47, 5.519, 19.375], [7.689, 1.495, 23.566], [0.696, 9.551, 23.595], [0.693, 1.494, 23.556], [9.452, 1.374, 19.414], [4.196, 8.121, 22.058], [7.689, 6.753, 23.537], [7.691, 4.206, 17.464], [4.148, 8.077, 19.873], [2.523, 4.498, 18.24], [6.112, 3.203, 18.19], [9.436, 6.71, 21.579], [7.698, 9.55, 23.6], [6.235, 5.634, 17.412], [0.802, 9.657, 15.891], [4.094, 2.388, 19.96], [2.443, 5.461, 23.167], [9.406, 2.664, 17.547], [7.689, 2.867, 22.092], [0.582, 0.116, 19.832], [10.203, 8.717, 14.452], [9.441, 5.461, 23.169], [2.793, 3.527, 12.814], [7.856, 8.098, 19.926], [5.946, 0.199, 23.183], [2.447, 1.457, 21.603], [10.642, 1.417, 16.44], [9.444, 9.238, 21.777], [2.447, 0.199, 23.18], [2.479, 7.746, 18.226], [2.296, 1.397, 19.514], [0.749, 9.22, 18.411], [7.776, 5.439, 19.398], [3.848, 9.488, 10.979], [2.523, 4.679, 10.889], [8.399, 8.157, 13.234], [9.586, 6.807, 16.797], [3.387, 6.535, 15.253], [7.226, 9.128, 19.114], [7.499, 10.468, 19.342], [3.158, 7.88, 15.068], [0.761, 3.843, 18.465], [9.285, 5.566, 17.265], [3.05, 5.72, 14.161], [9.637, 7.182, 15.515], [8.785, 7.764, 10.756], [3.261, 8.627, 19.004], [0.963, 6.642, 12.176], [5.011, 0.676, 18.137], [5.357, 4.326, 13.717], [4.159, 2.692, 16.488]]}, "run_times": ["melt and quench of 2 cells with the learned potential PET-MAD, 64 runs (162 atoms): 2,270 to 5,914 s each on 4 vCPUs (AMD EPYC, Intel Xeon).", "r²SCAN relaxation, 128 runs (162 atoms): 100 to 643 s each on 16 vCPUs (AMD EPYC, Intel Xeon).", "HSE06 single point, 4 runs (162 atoms): 391 to 588 s each on 16 vCPUs (AMD EPYC)."]}